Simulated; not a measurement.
{"formula": "Mg4NiIn", "space_group": "Immm", "property": "plasma frequency and Fermi velocity", "method": {"name": "r²SCAN", "program": "The DFT code and BoltzTraP2 26.3.1", "known_error": "In our tests on 28 metals, its plasma frequencies missed the measured ones by 13% in the median and were mostly too high, most of all in the magnets Fe and FeSn, at 1.7 and 2.6 times the measured."}, "notes": ["BoltzTraP2 interpolated the bands from 1105 irreducible k-points. The sums over the Fermi surface are at 300 K, without spin–orbit coupling. The plasma frequency is Drude's, unscreened. All electrons are taken to have one mean free path λ, which isn't calculated. Correlations that make electrons heavier are left out."], "structure": {"cell": {"a": 5.093, "b": 7.013, "c": 13.54}, "sites": [["Mg", "4g", 0, 0.2921, 0], ["Mg", "4i", 0, 0, 0.1686], ["Mg", "8l", 0, 0.252, 0.3742], ["Ni", "4e", 0.278, 0, 0], ["In", "4j", 0.5, 0, 0.3107]], "relaxed_in": "r²SCAN", "starting_structure": "a calculated one from the Alexandria database"}, "values": {"plasma_frequency_eV": 4.46, "rms_fermi_velocity_1e5_m_per_s": 7.22, "resistivity_times_mean_free_path_1e-16_ohm_m2": 19.4, "lowest_plasma_frequency_eV": 3.97, "highest_plasma_frequency_eV": 4.82, "resistivity_times_mean_free_path_along_best_axis_1e-16_ohm_m2": 16.5, "resistivity_times_mean_free_path_along_worst_axis_1e-16_ohm_m2": 24.9}, "ground_state": {"method": "r²SCAN", "program": "dft", "energy_above_hull_meV_per_atom": 0, "magnetic_order": "none"}, "notes_on_the_results": {"notes": ["The plasma frequency is 4.82 eV along c, 4.54 along b and 3.97 along a, with a root mean square of 4.46. On their own k-mesh, these sums have 0.29 states per eV and atom at the Fermi level.", "The resistivity times λ is 16.5 × 10⁻¹⁶ Ω m² along c, 18.6 along b and 24.9 along a, with a harmonic mean of 19.4."]}, "run_times": {"this_property": ["r²SCAN single point with band energies, 7 runs (12 atoms, 192 k-points): from 10 s (bands at 65 k-points) to 35 s (bands at 1,105 k-points) on 16 vCPUs (AMD EPYC), summing to 2.5 min.", "BoltzTraP2, band interpolation and Boltzmann transport, 4 runs (12 atoms, 6 bands): from 7 s (65 irreducible k-points) to 10 s (1,105 irreducible k-points) on 4 vCPUs (AMD EPYC), summing to 32 s.", "Together these used 42 vCPU-minutes."]}}